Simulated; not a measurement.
{"formula": "Ba2Au5In3", "space_group": "P-4m2", "property": "Mössbauer parameters", "of": {"nucleus": "197Au"}, "method": {"name": "r²SCAN", "program": "dft", "known_error": "Those of linear gold(I) were 11 to 38% too small, and those of square-planar gold(III) up to 1.9 mm/s off, most of all where the measured one is near zero."}, "notes": ["Spin–orbit coupling is left out, which can move the gradients at and beside Au and In. In our tests it moved some heavy elements' by next to nothing, and Bi's in Bi₂Se₃ by over half.", "The line was fitted to shifts from −1.47 to +2.45 mm/s, so one outside that range may be further off."], "caution": "Some of these results are doubtful; see the notes after them.", "values": {"sites": {"Au1": {"isomer_shift_mm_per_s": null, "quadrupole_splitting_mm_per_s": 1.25, "Vzz_1e21_V_per_m2": 11.7, "asymmetry": 0, "Vzz_axis": "along c"}, "Au2": {"isomer_shift_mm_per_s": null, "quadrupole_splitting_mm_per_s": 1.04, "Vzz_1e21_V_per_m2": 9.78, "asymmetry": 0, "Vzz_axis": "along c"}, "Au3": {"isomer_shift_mm_per_s": null, "quadrupole_splitting_mm_per_s": -0.48, "Vzz_1e21_V_per_m2": -4.55, "asymmetry": 0, "Vzz_axis": "along c"}, "Au4": {"isomer_shift_mm_per_s": null, "quadrupole_splitting_mm_per_s": -1.75, "Vzz_1e21_V_per_m2": -16.5, "asymmetry": 0.09, "Vzz_axis": "along c (towards a neighbouring In)"}}}, "structure": {"cell": {"a": 4.749, "c": 11.6}, "sites": [["Ba", "2g", 0, 0.5, 0.2209], ["Au", "1a", 0, 0, 0], ["Au", "1b", 0.5, 0.5, 0], ["Au", "1c", 0.5, 0.5, 0.5], ["Au", "2g", 0, 0.5, 0.8685], ["In", "1d", 0, 0, 0.5], ["In", "2g", 0, 0.5, 0.6369]], "relaxed_in": "r²SCAN", "starting_structure": "a calculated one from the Alexandria database"}, "ground_state": {"method": "r²SCAN", "program": "dft", "energy_above_hull_meV_per_atom": 87, "magnetic_order": "none"}, "notes_on_the_results": {"notes": ["The parameters are for atoms at rest. Velocities are for the γ ray of 77.3 keV. The splitting has the sign of eQVzz, for the ground level's tabulated quadrupole moment Q of +547 mb (Stone, IAEA, INDC(NDS)-0833, 2021). A site's number counts its element's sites in the structure's order.", "At Au1 the isomer shift comes out as +3.59 mm/s.", "At Au2 the isomer shift comes out as +3.67 mm/s.", "At Au3 the isomer shift comes out as +2.82 mm/s.", "At Au3, a coarser mesh of k-points changes the quadrupole splitting by 0.05 mm/s.", "At Au4 the isomer shift comes out as +3.78 mm/s.", "By Löwdin's projections in the DFT code, Au1's d orbitals hold 9.77 electrons, and dxy + dx²−y² − (dxz + dyz)/2 − dz² is +0.01, with z along the axis of Vzz; Au2's d orbitals hold 9.76 electrons, and dxy + dx²−y² − (dxz + dyz)/2 − dz² is +0.01, with z along the axis of Vzz; Au4's d orbitals hold 9.72 electrons, and dxy + dx²−y² − (dxz + dyz)/2 − dz² is +0.03, with z along the axis of Vzz. These counts move charge from anions to cations, so they compare only between sites with like neighbours, and to about 0.03 electron. A positive imbalance makes Vzz more positive, but uneven p orbitals, which aren't counted, often outweigh it.", "The isomer shift is against a source in Pt, from the density at the nucleus by a straight line that is fitted to the measured shifts of 12 sites. It misses those by nearly a fifth of their range, so the shift isn't given as a value.", "The remaining notes are on the crystal's structure and ground state.", "Another structure of this formula, one from Alexandria in space group Ibam, lies 63 meV per atom below the crystal."]}, "run_times": {"this_property": ["r²SCAN single point with electric field gradients (10 atoms, 1,440 k-points): 5.8 min on 4 vCPUs (Intel Xeon).", "r²SCAN single point with electric field gradients on a coarser k-mesh as a check (10 atoms, 726 k-points): 56 s on 4 vCPUs (Intel Xeon).", "r²SCAN single point (10 atoms, 384 k-points): 91 s on 4 vCPUs (Intel Xeon).", "Together these used 33 vCPU-minutes."]}}